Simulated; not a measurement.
{"formula": "Pt6Zn5Ge", "space_group": "Immm", "property": "relaxed structure and formation energy", "method": {"name": "r²SCAN", "program": "our DFT code", "known_error": "On alloys and other crystals with few anions or none in our tests, it missed measured formation enthalpies by 0.05 eV per atom and volumes by 1.5% on average. Its competing phases and elements may have used any of our builds. Put on one zero, their energies agreed within 0.13 meV per atom in nine of ten, but about one magnetic run in fifty ended in another state."}, "notes": ["A learned potential took the relaxation's first steps, and DFT finished it. No distortion of lower symmetry was looked for, except any that an order of spins or orbitals brings, so the crystal may be unstable against one.", "The values with spin–orbit coupling rest on a further run, with no atom moved. All the others leave it out. In our tests on six compounds, our DFT code and VASP differed by 0.01 eV per atom on average in the coupling's effect on the formation energy.", "The hull is built from a list of measured and predicted phases of these elements, in the same method. Most of those were relaxed by a learned potential and then loosely by DFT, which in a few left the potential's cell as it was.", "In our tests the cohesive energies of 22 transition metals missed by 0.4 eV per atom on average, and a compound carries its elements' errors in proportion.", "The states at the Fermi level are averaged over about 0.1 eV.", "A label such as Pt1 counts that element's sites, in the structure's order.", "The formation energy is relative to fcc Pt, hcp Zn and diamond Ge.", "Our list of phases has no other structure of this formula, so none was compared."], "structure": {"cell": {"a": 4.484, "b": 5.679, "c": 13.567}, "sites": [["Pt", "4g", 0, 0.2532, 0], ["Pt", "8l", 0, 0.2478, 0.3406], ["Zn", "2b", 0, 0.5, 0.5], ["Zn", "4i", 0, 0, 0.1703], ["Zn", "4j", 0.5, 0, 0.3237], ["Ge", "2c", 0.5, 0.5, 0]], "relaxed_in": "r²SCAN", "before_relaxation": {"source": "a calculated one from the Alexandria database", "space_group": "Immm", "cell": {"a": 4.541, "b": 5.73, "c": 13.693}, "sites": [["Pt", "4g", 0, 0.253, 0], ["Pt", "8l", 0, 0.2479, 0.3392], ["Zn", "2b", 0, 0.5, 0.5], ["Zn", "4i", 0, 0, 0.1697], ["Zn", "4j", 0.5, 0, 0.325], ["Ge", "2c", 0.5, 0.5, 0]]}}, "values": {"formation_energy_eV_per_atom": -0.516, "energy_above_hull_meV_per_atom": 89, "cohesive_energy_eV_per_atom": 4.29, "band_gap_eV": 0.0, "states_at_fermi_level_per_eV_per_atom": 0.26, "unenhanced_sommerfeld_coefficient_mJ_per_K2_per_mol_of_atoms": 0.61, "density_g_per_cm3": 15.09, "volume_Å3_per_atom": 14.39, "magnetic_order": "none", "formation_energy_with_spin_orbit_eV_per_atom": -0.479, "band_gap_with_spin_orbit_eV": 0.0, "states_at_fermi_level_with_spin_orbit_per_eV_per_atom": 0.27, "dimensions_of_bonding": 3, "is_polar": false, "nearest_neighbours_Å": {"Pt–Ge": 2.58, "Pt–Zn": 2.59}, "neighbours": {"Pt1": "2 Ge at 2.64 Å, 6 Zn (2 at 2.66, 2 at 2.72 and 2 at 2.77 Å) and 6 Pt (1 at 2.80, 1 at 2.88 and 4 at 3.12 Å)", "Pt2": "1 Ge at 2.58 Å, 7 Zn at 2.59 to 2.71 Å and 4 Pt (1 at 2.82, 1 at 2.86 and 2 at 3.12 Å)", "Zn1": "8 Pt (4 at 2.59 and 4 at 2.66 Å) and 2 Ge at 2.84 Å", "Zn2": "8 Pt (4 at 2.66, 2 at 2.71 and 2 at 2.72 Å) and 4 Zn (2 at 2.84 and 2 at 3.06 Å)", "Zn3": "8 Pt (2 at 2.65, 4 at 2.66 and 2 at 2.77 Å) and 4 Zn (2 at 2.84 and 2 at 3.06 Å)", "Ge": "8 Pt (4 at 2.58 and 4 at 2.64 Å) and 2 Zn at 2.84 Å"}, "lowest_mixture_of_other_formulas": [{"formula": "PtZn", "space_group": "P4/mmm", "share_of_atoms": 0.833, "formation_energy_eV_per_atom": -0.632, "structure_is_from": "the Materials Project"}, {"formula": "PtGe", "space_group": "Pnma", "share_of_atoms": 0.167, "formation_energy_eV_per_atom": -0.471, "structure_is_from": "the Materials Project"}], "energy_above_that_mixture_meV_per_atom": 89}, "notes_on_the_results": {"notes": ["No lower state came from starting with parallel spins."]}, "run_times": {"relaxation_and_ground_state": ["The learned potential PET-MAD, first guess at the structure, which DFT may not use (12 atoms): 13 s on 4 vCPUs (AMD EPYC).", "Our DFT code, r²SCAN single point, 4 runs (12 atoms): from 10 s (200 k-points, light settings) to 22 s (48 k-points, spin-polarised) on 4 vCPUs, summing to 69 s.", "Our DFT code, r²SCAN single point (12 atoms, 540 k-points): 11 s on 16 vCPUs (Intel Xeon).", "Our DFT code, r²SCAN relaxation, 2 runs (12 atoms): 10 s (240 k-points, 6 steps) and 20 s (540 k-points, 4 steps) on 16 vCPUs.", "Our DFT code, r²SCAN single point with band energies (12 atoms, 240 k-points, bands at 233 k-points): 18 s on 16 vCPUs (AMD EPYC).", "Our DFT code, r²SCAN single point with density of states (12 atoms, 135 k-points, 1,080-point k-mesh for the density of states): 7 s on 16 vCPUs (AMD EPYC).", "Our DFT code, r²SCAN+SOC single point with density of states (12 atoms, 135 k-points, 1,080-point k-mesh for the density of states): 27 s on 16 vCPUs (AMD EPYC).", "Together these used 30 vCPU-minutes."]}}